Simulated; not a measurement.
{"formula": "ZrPt3Al2", "space_group": "P6_3/mmc", "property": "electric field gradients and quadrupole couplings", "method": {"name": "r²SCAN", "program": "dft", "known_error": "These runs use's own PAW data, which differ from the ground state's."}, "notes": ["The gradients are for atoms at rest. Vzz is the tensor's principal value of largest size. A coupling is the size of eQVzz/h, for the isotope's tabulated quadrupole moment Q (Stone, IAEA, INDC(NDS)-0833, 2021). A site's number counts its element's sites in the structure's order.", "Spin–orbit coupling is left out, which can move the gradients at and beside Pt. In our tests it moved some heavy elements' by next to nothing, and Bi's in Bi₂Se₃ by over half."], "caution": "Some of these results are doubtful; see the notes after them.", "structure": {"cell": {"a": 4.28, "c": 12.212}, "sites": [["Zr", "2b", 0, 0, 0.25], ["Pt", "2a", 0, 0, 0], ["Pt", "4f", "1/3", "2/3", 0.1324], ["Al", "4f", "1/3", "2/3", 0.578]], "relaxed_in": "r²SCAN", "starting_structure": "a guess, made by putting other elements into another crystal's structure, and relaxing or resizing it with learned potentials"}, "values": {"sites": {"Zr": {"Vzz_1e21_V_per_m2": -6.89, "asymmetry": 0.0, "isotope": "91Zr", "quadrupole_coupling_size_MHz": 29.3, "highest_NQR_line_MHz": 8.8}, "Pt1": {"Vzz_1e21_V_per_m2": -3.77, "asymmetry": 0.0, "Vzz_axis": "along c"}, "Pt2": {"Vzz_1e21_V_per_m2": -3.56, "asymmetry": 0.0, "Vzz_axis": "along c (towards a neighbouring Al)"}, "Al": {"Vzz_1e21_V_per_m2": 1.6, "asymmetry": 0.0, "isotope": "27Al", "quadrupole_coupling_size_MHz": 5.66, "highest_NQR_line_MHz": 1.7}}}, "ground_state": {"method": "r²SCAN", "program": "dft", "energy_above_hull_meV_per_atom": 18, "magnetic_order": "none"}, "notes_on_the_results": {"notes": ["At Pt1, a coarser mesh of k-points changes the gradient by 13%.", "At Pt2, a coarser mesh of k-points changes the gradient by 11%.", "By Löwdin's projections in the DFT code, Pt1's d orbitals hold 9.01 electrons, and dxy + dx²−y² − (dxz + dyz)/2 − dz² is +0.04, with z along the axis of Vzz; Pt2's d orbitals hold 8.97 electrons, and dxy + dx²−y² − (dxz + dyz)/2 − dz² is −0.03, with z along the axis of Vzz. These counts move charge from anions to cations, so they compare only between sites with like neighbours, and to about 0.03 electron. A positive imbalance makes Vzz more positive, but uneven p orbitals, which aren't counted, often outweigh it.", "The gradient at Pt1 and Pt2 is what is left of large parts that cancel.", "At Zr and Al, a coarser mesh of k-points may change the gradient by up to a quarter, or by 0.04 × 10²¹ V/m² where it is small.", "We haven't compared a gradient at Pt1 and Pt2 with measurement, so the known error doesn't cover it."]}, "run_times": {"this_property": ["r²SCAN single point with electric field gradients (12 atoms, 1,350 k-points): 42 s on 4 vCPUs (Intel Xeon).", "r²SCAN single point with electric field gradients on a coarser k-mesh as a check (12 atoms, 576 k-points): 40 s on 4 vCPUs (Intel Xeon).", "r²SCAN single point (12 atoms, 576 k-points): 21 s on 4 vCPUs (AMD EPYC).", "Together these used 6.9 vCPU-minutes."]}}